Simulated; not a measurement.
{"formula": "La2MgIr2", "space_group": "Immm", "property": "plasma frequency and Fermi velocity", "method": {"name": "r²SCAN", "program": "The DFT code and BoltzTraP2 26.3.1", "known_error": "In our tests on 28 metals, its plasma frequencies missed the measured ones by 13% in the median and were mostly too high, most of all in the magnets Fe and FeSn, at 1.7 and 2.6 times the measured."}, "notes": ["BoltzTraP2 interpolated the bands from 832 irreducible k-points. The sums over the Fermi surface are at 300 K, without spin–orbit coupling. The plasma frequency is Drude's, unscreened. All electrons are taken to have one mean free path λ, which isn't calculated. Correlations that make electrons heavier are left out."], "caution": "The crystal's structure or ground state is in some doubt; see the notes after the results.", "values": {"plasma_frequency_eV": 3.83, "rms_fermi_velocity_1e5_m_per_s": 4.52, "resistivity_times_mean_free_path_1e-16_ohm_m2": 16.3, "lowest_plasma_frequency_eV": 3.64, "highest_plasma_frequency_eV": 4.12, "resistivity_times_mean_free_path_along_best_axis_1e-16_ohm_m2": 13.0, "resistivity_times_mean_free_path_along_worst_axis_1e-16_ohm_m2": 19.4}, "structure": {"cell": {"a": 4.357, "b": 6.084, "c": 8.691}, "sites": [["La", "4i", 0, 0, 0.3019], ["Mg", "2b", 0, 0.5, 0.5], ["Ir", "4g", 0, 0.2638, 0]], "relaxed_in": "r²SCAN", "starting_structure": "a calculated one from the Alexandria database"}, "ground_state": {"method": "r²SCAN", "program": "dft", "energy_above_hull_meV_per_atom": 39, "magnetic_order": "none"}, "notes_on_the_results": {"notes": ["The plasma frequency is 4.12 eV along a, 3.69 along c and 3.64 along b, with a root mean square of 3.83. On their own k-mesh, these sums have 0.63 states per eV and atom at the Fermi level.", "The resistivity times λ is 13.0 × 10⁻¹⁶ Ω m² along a, 18.1 along c and 19.4 along b, with a harmonic mean of 16.3.", "The remaining notes are on the crystal's structure and ground state.", "Another structure of this formula, one from Alexandria in space group C2/c, lies 10 meV per atom below the crystal."]}, "run_times": {"this_property": ["r²SCAN single point with band energies, 2 runs (5 atoms, 576 k-points): 15 s (bands at 136 k-points) and 23 s (bands at 298 k-points) on 4 vCPUs.", "r²SCAN single point with band energies, 3 runs (5 atoms, 576 k-points): from 9 s (bands at 320 k-points) to 15 s (bands at 832 k-points) on 16 vCPUs, summing to 34 s.", "BoltzTraP2, band interpolation and Boltzmann transport, 3 runs (5 atoms, 4 bands): from 5 s (136 irreducible k-points) to 7 s (832 irreducible k-points) on 4 vCPUs (AMD EPYC), summing to 18 s.", "Together these used 13 vCPU-minutes."]}}